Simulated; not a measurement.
{"series": "dissociative adsorption, as the strain changes (reaction: SiHCl₃(g) → SiHCl₂* + Cl*; crystal: Ge; face: (001)-2×1; cover of the other sites: none; at whichever two nearby dimer atoms give the lowest path (bare Ge and bare Ge))", "what_changes": "the strain", "about": "These values are gathered from the members' own records, and the series may have further members that aren't given here. A pair of members is compared in the methods that have both. The methods disagree on it if two put it in opposite orders, each by more than any stated margin, and it's otherwise too close to tell if one is within that margin. Signs are counted likewise. A percentage is null where the mean size is within the margin. Agreement between methods doesn't show that they're right.", "quantities": [{"quantity": "the barrier from the lowest earlier minimum on the surface to the saddle, in eV", "methods_and_checks": ["Plane-wave PAW DFT on slabs in the DFT code, with no zero-point terms. A learned potential proposed the structures, r²SCAN+rVV10 converged them, and any other method is a single point on those. This sort of step missed our check against measurements. Against 3 measured activation energies of hydrides' and HCl's sticking on Si(001) and Ge(001), with zero-point terms added and the lowest of our mechanisms for each, r²SCAN+rVV10 was off by 0.33 eV on average (98% of their mean size), and too low in each. On the same structures the error was 0.26 eV (77%) in HSE06-D3(BJ), 0.21 eV (62%) in rev-vdW-DF2, 0.19 eV (57%) in RPBE. An apparent activation energy of sticking is only a rough measure of the saddle's energy from the gas. RPBE has no dispersion term, so can put a state that dispersion binds, as it does a large adsorbed molecule, far too high. The methods' agreement is therefore also counted without it."], "members": [{"member": "strained by −3.0% in its plane", "r²SCAN+rVV10": 0.4, "HSE06-D3(BJ)": 0.4, "rev-vdW-DF2": 0.44, "RPBE": 0.58}, {"member": "strained by −1.5% in its plane", "r²SCAN+rVV10": 0.37, "HSE06-D3(BJ)": 0.38, "rev-vdW-DF2": 0.41, "RPBE": 0.55}, {"member": "none", "r²SCAN+rVV10": 0.37, "HSE06-D3(BJ)": 0.42, "rev-vdW-DF2": 0.42, "RPBE": 0.42}, {"member": "strained by +1.5% in its plane", "r²SCAN+rVV10": 0.06, "HSE06-D3(BJ)": 0.06, "rev-vdW-DF2": 0.1, "RPBE": 0.22}], "agreement": {"margin": 0.03, "all methods but RPBE": {"on_each_member's_sign": {"agree": 4, "disagree": 0}, "on_each_pair's_order": {"agree": 3, "disagree": 0, "too_close_to_tell": 3}}, "all methods": {"on_each_member's_sign": {"agree": 4, "disagree": 0}, "on_each_pair's_order": {"agree": 3, "disagree": 1, "too_close_to_tell": 2}}, "HSE06-D3(BJ) against r²SCAN+rVV10": {"on_each_member's_sign": {"agree": 4, "disagree": 0}, "on_each_pair's_order": {"agree": 3, "disagree": 0, "too_close_to_tell": 3}, "mean_difference": 0.015, "mean_absolute_difference_as_percent_of_the_mean_size": 5.0, "mean_absolute_difference_in_changes_between_members_as_percent_of_their_mean_size": 15.7}, "rev-vdW-DF2 against r²SCAN+rVV10": {"on_each_member's_sign": {"agree": 4, "disagree": 0}, "on_each_pair's_order": {"agree": 3, "disagree": 0, "too_close_to_tell": 3}, "mean_difference": 0.0425, "mean_absolute_difference_as_percent_of_the_mean_size": 14.2, "mean_absolute_difference_in_changes_between_members_as_percent_of_their_mean_size": 2.9}, "RPBE against r²SCAN+rVV10": {"on_each_member's_sign": {"agree": 4, "disagree": 0}, "on_each_pair's_order": {"agree": 3, "disagree": 0, "too_close_to_tell": 3}, "mean_difference": 0.142, "mean_absolute_difference_as_percent_of_the_mean_size": 47.5, "mean_absolute_difference_in_changes_between_members_as_percent_of_their_mean_size": 40.2}}}, {"quantity": "the largest rise on the whole way from the reactants to the products, any desorption included, in eV", "methods_and_checks": ["Plane-wave PAW DFT on slabs in the DFT code, with no zero-point terms. A learned potential proposed the structures, r²SCAN+rVV10 converged them, and any other method is a single point on those. This sort of step missed our check against measurements. Against 3 measured activation energies of hydrides' and HCl's sticking on Si(001) and Ge(001), with zero-point terms added and the lowest of our mechanisms for each, r²SCAN+rVV10 was off by 0.33 eV on average (98% of their mean size), and too low in each. On the same structures the error was 0.26 eV (77%) in HSE06-D3(BJ), 0.21 eV (62%) in rev-vdW-DF2, 0.19 eV (57%) in RPBE. An apparent activation energy of sticking is only a rough measure of the saddle's energy from the gas. RPBE has no dispersion term, so can put a state that dispersion binds, as it does a large adsorbed molecule, far too high. The methods' agreement is therefore also counted without it."], "members": [{"member": "strained by −3.0% in its plane", "r²SCAN+rVV10": 0.4, "HSE06-D3(BJ)": 0.4, "rev-vdW-DF2": 0.44, "RPBE": 0.76}, {"member": "strained by −1.5% in its plane", "r²SCAN+rVV10": 0.37, "HSE06-D3(BJ)": 0.38, "rev-vdW-DF2": 0.41, "RPBE": 0.72}, {"member": "none", "r²SCAN+rVV10": 0.37, "HSE06-D3(BJ)": 0.42, "rev-vdW-DF2": 0.42, "RPBE": 0.67}, {"member": "strained by +1.5% in its plane", "r²SCAN+rVV10": 0.06, "HSE06-D3(BJ)": 0.06, "rev-vdW-DF2": 0.1, "RPBE": 0.58}], "agreement": {"margin": 0.03, "all methods but RPBE": {"on_each_member's_sign": {"agree": 4, "disagree": 0}, "on_each_pair's_order": {"agree": 3, "disagree": 0, "too_close_to_tell": 3}}, "all methods": {"on_each_member's_sign": {"agree": 4, "disagree": 0}, "on_each_pair's_order": {"agree": 3, "disagree": 1, "too_close_to_tell": 2}}, "HSE06-D3(BJ) against r²SCAN+rVV10": {"on_each_member's_sign": {"agree": 4, "disagree": 0}, "on_each_pair's_order": {"agree": 3, "disagree": 0, "too_close_to_tell": 3}, "mean_difference": 0.015, "mean_absolute_difference_as_percent_of_the_mean_size": 5.0, "mean_absolute_difference_in_changes_between_members_as_percent_of_their_mean_size": 15.7}, "rev-vdW-DF2 against r²SCAN+rVV10": {"on_each_member's_sign": {"agree": 4, "disagree": 0}, "on_each_pair's_order": {"agree": 3, "disagree": 0, "too_close_to_tell": 3}, "mean_difference": 0.0425, "mean_absolute_difference_as_percent_of_the_mean_size": 14.2, "mean_absolute_difference_in_changes_between_members_as_percent_of_their_mean_size": 2.9}, "RPBE against r²SCAN+rVV10": {"on_each_member's_sign": {"agree": 4, "disagree": 0}, "on_each_pair's_order": {"agree": 3, "disagree": 0, "too_close_to_tell": 3}, "mean_difference": 0.383, "mean_absolute_difference_as_percent_of_the_mean_size": 127.5, "mean_absolute_difference_in_changes_between_members_as_percent_of_their_mean_size": 65.7}}}, {"quantity": "the saddle's energy from the gas, in eV", "methods_and_checks": ["Plane-wave PAW DFT on slabs in the DFT code, with no zero-point terms. A learned potential proposed the structures, r²SCAN+rVV10 converged them, and any other method is a single point on those. This sort of step missed our check against measurements. Against 3 measured activation energies of hydrides' and HCl's sticking on Si(001) and Ge(001), with zero-point terms added and the lowest of our mechanisms for each, r²SCAN+rVV10 was off by 0.33 eV on average (98% of their mean size), and too low in each. On the same structures the error was 0.26 eV (77%) in HSE06-D3(BJ), 0.21 eV (62%) in rev-vdW-DF2, 0.19 eV (57%) in RPBE. An apparent activation energy of sticking is only a rough measure of the saddle's energy from the gas. RPBE has no dispersion term, so can put a state that dispersion binds, as it does a large adsorbed molecule, far too high. The methods' agreement is therefore also counted without it."], "members": [{"member": "strained by −3.0% in its plane", "r²SCAN+rVV10": 0.0, "HSE06-D3(BJ)": -0.15, "rev-vdW-DF2": 0.09, "RPBE": 0.76}, {"member": "strained by −1.5% in its plane", "r²SCAN+rVV10": -0.03, "HSE06-D3(BJ)": -0.16, "rev-vdW-DF2": 0.07, "RPBE": 0.72}, {"member": "none", "r²SCAN+rVV10": -0.05, "HSE06-D3(BJ)": -0.17, "rev-vdW-DF2": 0.04, "RPBE": 0.67}, {"member": "strained by +1.5% in its plane", "r²SCAN+rVV10": -0.43, "HSE06-D3(BJ)": -0.62, "rev-vdW-DF2": -0.32, "RPBE": 0.58}], "agreement": {"margin": 0.03, "all methods but RPBE": {"on_each_member's_sign": {"agree": 1, "disagree": 3}, "on_each_pair's_order": {"agree": 3, "disagree": 0, "too_close_to_tell": 3}}, "all methods": {"on_each_member's_sign": {"agree": 0, "disagree": 4}, "on_each_pair's_order": {"agree": 3, "disagree": 0, "too_close_to_tell": 3}}, "HSE06-D3(BJ) against r²SCAN+rVV10": {"on_each_member's_sign": {"agree": 2, "disagree": 0, "too_close_to_tell": 2}, "on_each_pair's_order": {"agree": 3, "disagree": 0, "too_close_to_tell": 3}, "mean_difference": -0.147, "mean_absolute_difference_as_percent_of_the_mean_size": 115.7, "mean_absolute_difference_in_changes_between_members_as_percent_of_their_mean_size": 17.6}, "rev-vdW-DF2 against r²SCAN+rVV10": {"on_each_member's_sign": {"agree": 1, "disagree": 1, "too_close_to_tell": 2}, "on_each_pair's_order": {"agree": 4, "disagree": 0, "too_close_to_tell": 2}, "mean_difference": 0.0975, "mean_absolute_difference_as_percent_of_the_mean_size": 76.5, "mean_absolute_difference_in_changes_between_members_as_percent_of_their_mean_size": 5.3}, "RPBE against r²SCAN+rVV10": {"on_each_member's_sign": {"agree": 0, "disagree": 2, "too_close_to_tell": 2}, "on_each_pair's_order": {"agree": 4, "disagree": 0, "too_close_to_tell": 2}, "mean_difference": 0.81, "mean_absolute_difference_as_percent_of_the_mean_size": 635.3, "mean_absolute_difference_in_changes_between_members_as_percent_of_their_mean_size": 67.2}}}, {"quantity": "the adsorption energy, in eV", "methods_and_checks": ["Plane-wave PAW DFT on slabs in the DFT code, with no zero-point terms. A learned potential proposed the structures, r²SCAN+rVV10 converged them, and any other method is a single point on those. This sort of step missed our check against measurements. Against 3 measured activation energies of hydrides' and HCl's sticking on Si(001) and Ge(001), with zero-point terms added and the lowest of our mechanisms for each, r²SCAN+rVV10 was off by 0.33 eV on average (98% of their mean size), and too low in each. On the same structures the error was 0.26 eV (77%) in HSE06-D3(BJ), 0.21 eV (62%) in rev-vdW-DF2, 0.19 eV (57%) in RPBE. An apparent activation energy of sticking is only a rough measure of the saddle's energy from the gas. RPBE has no dispersion term, so can put a state that dispersion binds, as it does a large adsorbed molecule, far too high. The methods' agreement is therefore also counted without it."], "members": [{"member": "strained by −3.0% in its plane", "r²SCAN+rVV10": -0.4, "HSE06-D3(BJ)": -0.55, "rev-vdW-DF2": -0.35, "RPBE": 0.18}, {"member": "strained by −1.5% in its plane", "r²SCAN+rVV10": -0.4, "HSE06-D3(BJ)": -0.54, "rev-vdW-DF2": -0.35, "RPBE": 0.17}, {"member": "none", "r²SCAN+rVV10": -0.42, "HSE06-D3(BJ)": -0.59, "rev-vdW-DF2": -0.38, "RPBE": 0.25}, {"member": "strained by +1.5% in its plane", "r²SCAN+rVV10": -0.49, "HSE06-D3(BJ)": -0.68, "rev-vdW-DF2": -0.42, "RPBE": 0.35}], "agreement": {"margin": 0.03, "all methods but RPBE": {"on_each_member's_sign": {"agree": 4, "disagree": 0}, "on_each_pair's_order": {"agree": 3, "disagree": 0, "too_close_to_tell": 3}}, "all methods": {"on_each_member's_sign": {"agree": 0, "disagree": 4}, "on_each_pair's_order": {"agree": 0, "disagree": 5, "too_close_to_tell": 1}}, "HSE06-D3(BJ) against r²SCAN+rVV10": {"on_each_member's_sign": {"agree": 4, "disagree": 0}, "on_each_pair's_order": {"agree": 3, "disagree": 0, "too_close_to_tell": 3}, "mean_difference": -0.163, "mean_absolute_difference_as_percent_of_the_mean_size": 38.0, "mean_absolute_difference_in_changes_between_members_as_percent_of_their_mean_size": 58.6}, "rev-vdW-DF2 against r²SCAN+rVV10": {"on_each_member's_sign": {"agree": 4, "disagree": 0}, "on_each_pair's_order": {"agree": 3, "disagree": 0, "too_close_to_tell": 3}, "mean_difference": 0.0525, "mean_absolute_difference_as_percent_of_the_mean_size": 12.3, "mean_absolute_difference_in_changes_between_members_as_percent_of_their_mean_size": 31.0}, "RPBE against r²SCAN+rVV10": {"on_each_member's_sign": {"agree": 0, "disagree": 4}, "on_each_pair's_order": {"agree": 0, "disagree": 3, "too_close_to_tell": 3}, "mean_difference": 0.665, "mean_absolute_difference_as_percent_of_the_mean_size": 155.6, "mean_absolute_difference_in_changes_between_members_as_percent_of_their_mean_size": 310.3}}}, {"quantity": "the reaction energy, in eV", "methods_and_checks": ["Plane-wave PAW DFT on slabs in the DFT code, with no zero-point terms. A learned potential proposed the structures, r²SCAN+rVV10 converged them, and any other method is a single point on those. This sort of step missed our check against measurements. Against 3 measured activation energies of hydrides' and HCl's sticking on Si(001) and Ge(001), with zero-point terms added and the lowest of our mechanisms for each, r²SCAN+rVV10 was off by 0.33 eV on average (98% of their mean size), and too low in each. On the same structures the error was 0.26 eV (77%) in HSE06-D3(BJ), 0.21 eV (62%) in rev-vdW-DF2, 0.19 eV (57%) in RPBE. An apparent activation energy of sticking is only a rough measure of the saddle's energy from the gas. RPBE has no dispersion term, so can put a state that dispersion binds, as it does a large adsorbed molecule, far too high. The methods' agreement is therefore also counted without it."], "members": [{"member": "strained by −3.0% in its plane", "r²SCAN+rVV10": -1.61, "HSE06-D3(BJ)": -1.84, "rev-vdW-DF2": -1.33, "RPBE": -0.58}, {"member": "strained by −1.5% in its plane", "r²SCAN+rVV10": -1.61, "HSE06-D3(BJ)": -1.84, "rev-vdW-DF2": -1.34, "RPBE": -0.62}, {"member": "none", "r²SCAN+rVV10": -1.63, "HSE06-D3(BJ)": -1.84, "rev-vdW-DF2": -1.36, "RPBE": -0.65}, {"member": "strained by +1.5% in its plane", "r²SCAN+rVV10": -1.64, "HSE06-D3(BJ)": -1.84, "rev-vdW-DF2": -1.37, "RPBE": -0.68}], "agreement": {"margin": 0.03, "all methods but RPBE": {"on_each_member's_sign": {"agree": 4, "disagree": 0}, "on_each_pair's_order": {"agree": 0, "disagree": 0, "too_close_to_tell": 6}}, "all methods": {"on_each_member's_sign": {"agree": 4, "disagree": 0}, "on_each_pair's_order": {"agree": 0, "disagree": 0, "too_close_to_tell": 6}}, "HSE06-D3(BJ) against r²SCAN+rVV10": {"on_each_member's_sign": {"agree": 4, "disagree": 0}, "on_each_pair's_order": {"agree": 0, "disagree": 0, "too_close_to_tell": 6}, "mean_difference": -0.218, "mean_absolute_difference_as_percent_of_the_mean_size": 13.4, "mean_absolute_difference_in_changes_between_members_as_percent_of_their_mean_size": null}, "rev-vdW-DF2 against r²SCAN+rVV10": {"on_each_member's_sign": {"agree": 4, "disagree": 0}, "on_each_pair's_order": {"agree": 0, "disagree": 0, "too_close_to_tell": 6}, "mean_difference": 0.272, "mean_absolute_difference_as_percent_of_the_mean_size": 16.8, "mean_absolute_difference_in_changes_between_members_as_percent_of_their_mean_size": null}, "RPBE against r²SCAN+rVV10": {"on_each_member's_sign": {"agree": 4, "disagree": 0}, "on_each_pair's_order": {"agree": 0, "disagree": 0, "too_close_to_tell": 6}, "mean_difference": 0.99, "mean_absolute_difference_as_percent_of_the_mean_size": 61.0, "mean_absolute_difference_in_changes_between_members_as_percent_of_their_mean_size": null}}}]}